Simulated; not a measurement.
{"formula": "Na6MnCl8", "space_group": "Fm-3m", "property": "magnetocrystalline anisotropy and orbital moments", "method": {"name": "r²SCAN with spin–orbit coupling, in the projected form, by second variation", "program": "dft", "known_error": "On insulators with first-row d³ or high-spin d⁵ ions in our tests, it missed the measured anisotropy by up to 0.35 meV per magnetic atom. On eight of those in the DFT code, second variation missed by up to 0.13 meV, which was half of that crystal's measured value, and gave the wrong sign for one with a tiny anisotropy. r²SCAN has no unique form for spins that can tilt. On 60 random magnets with small cells, in the DFT code but with older PAW data and coarser k-meshes, the spin–orbit part in its multicollinear form, which we trust less, differed from the projected form's by a median of 21%, and had the other sign for 6. In the projected form, second variation came within 10% of self-consistent runs for 56 of the 58 of those that had both."}, "notes": ["These values belong to the calculated collinear order, which may well not be the real one, and another order would have others.", "The anisotropy is for 0 K, and includes the dipolar energy. We haven't tested the orbital moments against measurements.", "An element's sites are numbered as they come in the structure.", "The remaining notes are on the crystal's structure and ground state.", "In our tests on five chlorides and bromides, the gap in r²SCAN with a U was up to 1.5 eV too narrow.", "r²SCAN+U can choose the wrong magnetic order, or give one to a crystal that really has none."], "caution": "Some of these results are doubtful; see the notes after them.", "values": {"anisotropy_constant_MJ_per_m3": -0.0058, "anisotropy_energy_meV_per_magnetic_atom": -0.013, "easy_plane_at_right_angles_to": "c", "direction_is_clear_of_the_known_error": false, "orbital_moments_μB": {"spins along c": {"Mn": 0.005}, "spins along a": {"Mn": 0.005}}}, "structure": {"cell": {"a": 11.17}, "sites": [["Na", "24d", 0, 0.25, 0.25], ["Mn", "4a", 0, 0, 0], ["Cl", "8c", 0.25, 0.25, 0.25], ["Cl", "24e", 0.2299, 0, 0]], "relaxed_in": "r²SCAN+U (U = 1.7 eV on Mn)", "starting_structure": "a measured one from the Crystallography Open Database"}, "ground_state": {"method": "r²SCAN+U", "program": "dft", "energy_above_hull_meV_per_atom": 0, "magnetic_order": "antiferromagnetic", "kind_of_order_is_decided_in_this_method": false}, "notes_on_the_results": {"notes": ["In the calculated order, spins are opposed in 2/3 of the Mn–Mn pairs at 7.90 Å and in none at 11.17 Å. The real crystal's pattern can be another.", "Spin–orbit coupling is added to the collinear state by second variation. In r²SCAN the spin moments within atomic spheres are Mn ±4.48, Cl2 ±0.03 μB. This calculation leaves out the U, so its moments and gap differ from the ground state's. Without spin–orbit coupling, and on a rough k-mesh, the gap is about 3.8 eV.", "The spins come out lying in the plane at right angles to c. Along c they cost 0.0127 meV per magnetic atom more, so K = −0.0058 MJ/m³. K is less than semilocal functionals usually miss by in an insulator, so which direction is easier isn't settled. The order has less symmetry than the crystal, and this is for the domain whose spins are reversed by the shortest step along [011] and kept by that along [110].", "In meV per magnetic atom, the energy along a less that along c is made of −0.0001 from spin–orbit coupling in second variation and −0.0126 from the dipolar fields between the atoms (without a sample's shape). Half the change in each element's spin–orbit energy is Na +0.0000, Mn −0.0001, Cl +0.0000. That splits what two elements cause together equally between them, and would add up to the first part if second order were exact.", "Orbital moments are means over a site's atoms, projected on orthogonalised (Löwdin) atomic orbitals, in second variation, and positive where parallel to the atom's spin.", "The dipolar part is summed over the spin density of the run without spin–orbit coupling. It leaves out each atom's field on itself, taking an atom to be all the points that lie nearest to it.", "In its projected form, r²SCAN sees the spin density only along the direction that is being tested, so a tilt of the spins away from that direction has no exchange field.", "The finest k-mesh has 144 points, with a smearing of 0.05 eV. The directions are compared by their free energies at that smearing. The PAW data and the cutoff, of 528 eV, are the defaults of the DFT code.", "The remaining notes are on the crystal's structure and ground state.", "The magnetic order is undecided, since the lowest states are too close to rank with confidence. The spins lie 7.9 Å or more apart and hardly couple, so they would be paramagnetic at all but the lowest temperatures.", "The gap depends on the order: in r²SCAN+U and on the same k-points, another state, with a net moment of 5.0 μB per formula unit, has a gap that is 0.13 eV narrower."]}, "run_times": {"this_property": ["r²SCAN single point (30 atoms, 18 k-points, spin-polarised): 19 s on 8 vCPUs (Intel Xeon).", "NumPy and SciPy, dipolar sum over the spin density: 25 s on 8 vCPUs (Intel Xeon).", "r²SCAN single point with force-theorem magnetic anisotropy, continued from the converged state, 2 runs (30 atoms, 18 k-points, spin-polarised): 80 s and 3.3 min (144-point k-mesh for the non-self-consistent bands) on 8 vCPUs (Intel Xeon).", "Together these used 43 vCPU-minutes."]}}